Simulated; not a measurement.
{"formula": "HfNiRhIr", "space_group": "Pmmm", "property": "optical response and colour of a metal", "method": {"name": "r²SCAN", "program": "dft", "known_error": "In our tests on 21 metals, its reflectance near 633 nm missed the measured one by 4 percentage points in the median, but by 19 to 28 in copper, TiN and AuAl₂, and in an earlier test by 38 in VN."}, "notes": ["The spectrum is that of independent particles, without local fields or spin–orbit coupling. The free electrons' damping isn't calculated, but taken as 0.1 eV. The transitions between bands are smeared by 0.1 eV, and their lifetimes, which would smooth peaks and dips, are left out.", "A reflectance is a flat surface's at normal incidence, and the colour is that of its mirror reflection in daylight. They and ε are means over polarisations. The film is free-standing and has that mean ε, and the sunlight is AM1.5G. The sphere is far smaller than the wavelength, and a value for a range is a mean over photon energy. The dip is the lowest clear local minimum from 390 to 750 nm, and its place is only rough.", "These are the figures of the magnetic order that is given, and can change much with that order. The plasma energy and colour can be far off if the moments are false.", "The lowest plasmon is taken as the first energy at which ε₁ rises through zero with an ε₂ under 2, or under 5 if that zero is sharp. The strongest peak of energy loss can lie far higher. Over 8 eV ε₁ often grazes zero, so the plasmon can be many eV wide, and another zero could have counted. Its energy hasn't been tested against measurement."], "caution": "The crystal's structure or ground state is in some doubt; see the notes after the results.", "values": {"unscreened_plasma_energy_of_free_electrons_eV": 5.09, "least_unscreened_plasma_energy_over_polarisations_eV": 4.54, "polarisation_of_plasmon_and_onset": "along b", "lowest_plasmon_eV": 23.1, "interband_onset_eV": null, "reflectance_percent": {"450 nm": 59, "550 nm": 50, "633 nm": 48, "650 nm": 47}, "permittivity_at_633_nm": {"ε1": 9.3, "ε2": 17}, "dip_in_reflectance": {"wavelength_nm": 660, "reflectance_percent": 47}, "interband_ε2": {"0.5 eV": 35, "0.75 eV": 45, "1 eV": 40, "1.25 eV": 33, "1.5 eV": 24, "2 eV": 17, "3 eV": 26, "5 eV": 10}, "colour_CIELAB": {"L*": 76, "a*": 0, "b*": -8, "C*": 8}, "sunlight_absorbed_by_an_opaque_piece_percent": 41, "daylight_through_a_10_nm_film_percent": 20, "width_of_hyperbolic_range_eV": 0.0, "absorption_of_a_small_sphere_in_water_um2_per_um3": {"400 to 700 nm": 8.8, "700 to 1350 nm": 5.1}, "mean_interband_ε2_from_800_to_2500_nm": 37}, "structure": {"cell": {"a": 3.761, "b": 3.897, "c": 3.936}, "sites": [["Hf", "1a", 0, 0, 0], ["Ni", "1g", 0, 0.5, 0.5], ["Rh", "1f", 0.5, 0.5, 0], ["Ir", "1d", 0.5, 0, 0.5]], "relaxed_in": "r²SCAN", "starting_structure": "a calculated one from the Alexandria database"}, "ground_state": {"method": "r²SCAN", "program": "dft", "energy_above_hull_meV_per_atom": 15, "magnetic_order": "ferromagnetic", "kind_of_order_is_decided_in_this_method": false}, "notes_on_the_results": {"notes": ["The free electrons' plasma energy is 5.09 eV (4.5 along a, 5.5 along b and 5.1 along c). The plasmon is given for light polarised along b, where the crystal conducts best. That polarisation's ε₁ first rises through zero at 1.81 eV, but with an ε₂ of 18 that is too damped to count as a plasmon. The lowest zero that is sharp, or has little loss, is the plasmon at 23.10 eV.", "Up to 8 eV, the mean ε₂ of the transitions between bands has local peaks of 45 at 0.8 eV and 33 at 2.7 eV. For light polarised along b, the ε₂ of the transitions between bands is already over 1 at 0.3 eV, the lowest energy that is looked at, so no onset is given. A clear window, in which it stays under 1 just above the plasmon, is looked for only where the plasmon lies under 5 eV.", "At 633 nm, depending on the polarisation, it reflects 46% along a, 50% along b and 47% along c, a contrast of 5 points by the unrounded values.", "Between 0.5 and 5 eV, a small sphere of it in water absorbs with its most prominent peak at 1.76 eV, where its cross-section for each volume is 9.1 μm² per μm³ and ε is −0.09 + 17i for the polarisation that absorbs most. By 5 eV that cross-section has risen further, to 48. The sphere's plasmon needs ε₁ near −3.5 and a small ε₂.", "From 2.79 eV to 3.89 eV, ε₁ is negative for one polarisation and positive for another, and that is the widest of several such stretches. But to count as hyperbolic it has to be larger in size than ε₂ in both, and no such range is 0.05 eV wide. Within that stretch it comes nearest at 2.88 eV, where ε is −5.5 + 41i along a, 2.8 + 22i along b and −1.1 + 26i along c.", "The remaining notes are on the crystal's structure and ground state.", "The magnetic order is undecided, since the lowest states are too close to rank with confidence. DFT often gives a metal weak moments that the real one lacks, so this one's may not be real."]}, "run_times": {"this_property": ["r²SCAN single point with independent-particle optics (4 atoms, 3,456 k-points, 79 bands, k·p interpolation between the k-points, spin-polarised): 81 s on 16 vCPUs (AMD EPYC)."]}}